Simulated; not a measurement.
{"formula": "BaPt2Sn2", "space_group": "P2_1/m", "property": "surface energy and work function", "of": {"face": "(1 0 0)", "termination": "Sn, with Pt at 0.18 Å beneath it as cut"}, "method": {"name": "r²SCAN on a slab", "program": "dft", "known_error": "In our r²SCAN tests, work functions were 0.2 eV too low on average and up to 0.7 (37 faces of 16 crystals), and five elements' mean surface energies within 21% of measurement; compounds' are untested."}, "notes": ["The surface stress is rough: in our test on one face of a metal, it went from 0.8 to 1.9 N/m with the mesh and the thickness.", "The slab is bare and stoichiometric. A learned potential (PET-OMat) chose its cut and starting positions, from which r²SCAN relaxed it. A reconstruction may have been missed, and no other thickness was tried.", "The values leave out spin–orbit coupling."], "structure": {"cell": {"a": 4.856, "b": 4.75, "c": 10.528, "beta": 92.37}, "sites": [["Ba", "2e", 0.2362, 0.25, 0.2469], ["Pt", "2e", 0.266, 0.25, 0.6259], ["Pt", "2e", 0.8168, 0.25, 0.0048], ["Sn", "2e", 0.3024, 0.25, 0.8866], ["Sn", "2e", 0.7549, 0.25, 0.5009]], "relaxed_in": "r²SCAN", "starting_structure": "a calculated one from the Open Quantum Materials Database", "slab": {"atoms": 30, "thickness_A": 14.6, "surface_cell": {"a": 4.75, "b": 10.53, "gamma": 90.0}}}, "values": {"surface_energy_J_per_m2": 0.78, "work_function_eV": 3.72, "tensile_surface_stress_averaged_over_directions_N_per_m": 1.5, "outer_atoms_move_out_from_slab_middle_A": {"Sn": 0.07}}, "ground_state": {"method": "r²SCAN", "program": "dft", "energy_above_hull_meV_per_atom": 0, "magnetic_order": "none"}, "notes_on_the_results": {"notes": ["The cut breaks 12.0 Ba–Pt (3.61 to 3.88 Å), 12.0 Ba–Sn (3.59 to 3.60 Å) and 8.0 Pt–Sn (2.74 to 2.76 Å) bonds per nm², for the two new faces together."]}, "run_times": {"this_property": ["The learned potential PET-OMat, first guess at the structure, which DFT may not use (10 atoms): 12 s on 4 vCPUs (AMD EPYC).", "The learned potential PET-OMat, screening and relaxations of candidate slabs, 3 runs (at most 112 atoms): from 28 s (1 face) to 6.5 min (15 faces) on 16 vCPUs (AMD EPYC), summing to 7.9 min.", "r²SCAN relaxation in a fixed cell, 5 runs (cell with vacuum): from 37 s (30 atoms, 32 k-points, 5 steps) to 74 s (30 atoms, 32 k-points, 9 steps) on 16 vCPUs (AMD EPYC), summing to 4.3 min.", "r²SCAN single point, 9 runs: from 17 s (10 atoms, 1,008 k-points) to 92 s (40 atoms, 64 k-points, cell with vacuum) on 16 vCPUs, summing to 6.7 min.", "Together these used 5.0 vCPU-hours.", "These runs were for 5 cuts of its faces together."]}}